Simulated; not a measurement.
{"formula": "GaAs", "space_group": "F-43m", "property": "point defect", "of": {"defect": "P on Ga's site"}, "method": {"name": "HSE06 supercell at one k-point, with the atoms relaxed from where r²SCAN left them after a search in PBEsol, and corrected for its size, with r²SCAN's changes of energy in a larger supercell of 128 atoms", "program": "VASP 6.6.1, with our DFT code for the band gap and the permittivities, our DFT code for the step to the valence-band top, and pydefect 0.10.1 for the correction", "known_error": "This sort of defect wasn't checked systematically, but donors' levels deeper than 0.1 eV were 0.3 eV from measured ones on average, and anion vacancies' 0.5 eV; those tests had no larger supercell and no relaxation in the hybrid. This method failed a later check on impurities of many sorts, though it would have passed without the cases in Ge. It missed 11 of 52 measured levels, and we allowed at most a fifth. With each missed one put at a band edge, it was off by 17% of the gap on average, and a guess of mid-gap by 24%. That leaves out 54 more, which it hadn't settled or hadn't been run for. Of the 33 in hosts other than Ge it missed 2, and was off by 9%, against that guess's 24%. Any check of this hybrid's levels against measurement, here or in the notes, used r²SCAN's step from the supercell's highest filled level to the valence-band top. None was repeated with the hybrid's own step, which is used here. That step is calculated in our DFT code, and is taken to be the same in VASP."}, "notes": ["Only the nearest neighbours are listed, so longer bonds may be left out."], "caution": "Some of these results are doubtful; see the notes after them.", "structure": {"cell": {"a": 5.666}, "sites": [["Ga", "4a", 0, 0, 0], ["As", "4c", 0.25, 0.25, 0.25]], "relaxed_in": "r²SCAN", "starting_structure": "a measured one from the Crystallography Open Database"}, "values": {"host_band_gap_eV": 1.35, "stable_charges": [2, 1, 0], "transition_levels": [{"charges": "+2/+1", "above_valence_band_eV": 0.62, "below_conduction_band_eV": 0.73}, {"charges": "+1/0", "above_valence_band_eV": 0.92, "below_conduction_band_eV": 0.43}]}, "ground_state": {"method": "r²SCAN", "program": "our DFT code", "energy_above_hull_meV_per_atom": 0, "magnetic_order": "none"}, "notes_on_the_results": {"notes": ["Charges from +2 to −4 were calculated, in a supercell of 54 atoms whose images lie 12.0 Å apart. There, at one mean-value k-point, away from Γ, VASP relaxed 25 defect structures with PBEsol, and then, with r²SCAN, the best at each charge that the defect held. A relaxation stops, often at its first step in the second functional, once it is predicted to gain under 4 meV more in the first or 8 meV in the second, and that gain is counted. One that runs out of steps may have up to 50 meV left. The size correction (after Kumagai and Oba) uses a static permittivity of 13.6.", "VASP then relaxed the perfect cell and seven of the defect's structures in HSE06, on the same lattice. The perfect cell's atoms hardly moved. The valence-band top is the perfect cell's highest level, moved by HSE06's own step from its k-point to the true top, and the gap of 1.4 eV is HSE06's by our DFT code. The step from the perfect cell's highest filled level to the valence-band top is 0.21 eV, by two HSE06 runs in our DFT code on r²SCAN's structures: the perfect supercell at its one k-point, and the crystal's own cell on a k-mesh. Having only one k-point shifts that level, usually downwards through the exact exchange, and counting the step from it cancels that error.", "With r²SCAN, VASP also relaxed the states that are stable or nearly so in a larger supercell, of 128 atoms whose images lie 16.0 Å apart, and corrected them likewise. That changed their energies by −0.07 eV at +2, +0.05 eV at +1, +0.09 eV at 0 and +0.20 eV at −1. HSE06 wasn't run in that cell, and its energies at those charges are given the same changes. A still larger cell might move a level by up to as much again, either way.", "As the Fermi level rises through the gap, the defect's charge goes from +2 to +1, then 0. (+2/+1) lies 0.62 eV above the valence-band top and 0.73 eV below the conduction-band bottom. (+1/0) lies 0.92 eV above the valence-band top and 0.43 eV below the conduction-band bottom. No negative state was found to be stable in the gap (though the crossing (0/−1) lies only 0.33 eV inside the conduction band).", "Counting from the valence-band top, the study from r²SCAN's energies, in the same gap, has (+2/+1) at 0.49 eV; (+1/0) at 0.85 eV.", "At a charge of +2, it has 4 As at 2.40 Å, where Ga had 4 As at 2.45 Å. At a charge of +1, with one unpaired electron and 63% of the atoms' spin on two As and one P, it has 4 As at 2.41 to 2.47 Å, where Ga had 4 As at 2.45 Å. At a charge of 0, it has 4 As at 2.42 to 2.53 Å, where Ga had 4 As at 2.45 Å.", "The defect's own relaxation in HSE06 gained 0.00 eV at +2, 0.00 eV at +1, 0.01 eV at 0, 0.01 eV at −1, 0.01 eV at −2, 0.02 eV at −3 and 0.88 eV at −4.", "No figures are given for its capture of an electron at a charge of +2, since its two charges' structures may be different orientations of the defect.", "The functionals r²SCAN, HSE06 and DD-RSH-CAM agree that this defect can turn positive (a donor level), and that it is stable at a charge of +2, +1 and 0. A level counts here however deep it is, and needn't dope the crystal. Of the levels that can be compared, (+2/+1) differs most: r²SCAN, HSE06 and DD-RSH-CAM put it 36%, 46% and 46% of the way up their gaps, and differ by 10% of the gap. These results aren't independent: each hybrid starts from r²SCAN's structures and spins and tries no other charge, and r²SCAN takes HSE06's band edges. In this comparison HSE06's valence-band top rests on its own step from the supercell's k-point, and DD-RSH-CAM's on r²SCAN's, which can by itself part their levels.", "The remaining notes are on the crystal's structure and ground state.", "At its size, the gap in r²SCAN is typically 20 to 40% too narrow, by our tests, and can be under half the real one."]}, "run_times": {"this_property": ["Our DFT code, r²SCAN single point (2 atoms, 6×6×6 k-mesh): 3 s on 4 vCPUs (AMD EPYC).", "Our DFT code, HSE06 single point with band energies (2 atoms, 7×7×7 k-mesh, bands at 1 k-point): 8 s on 16 vCPUs (AMD EPYC).", "Our DFT code, r²SCAN single point with band energies (2 atoms, 7×7×7 k-mesh, bands at 4 k-points): 4 s on 4 vCPUs (AMD EPYC).", "Our DFT code, r²SCAN DFPT Γ-point phonons, permittivity and Born charges with their ground state (2 atoms, 8×8×8 k-mesh, further k-points of its own for the field's response): 16 s on 4 vCPUs (Intel Xeon).", "pydefect, finite-size charge corrections, 39 runs: 2 to 4 s each on 4 vCPUs, summing to 81 s.", "Our DFT code, HSE06 single point of the perfect supercell for the step to the valence-band top (54 atoms, 1 k-point): 38 s on 16 vCPUs (Intel Xeon).", "Our DFT code, HSE06 single point with band edges for the step to the valence-band top (2 atoms, 576 k-points): 17 s on 16 vCPUs (Intel Xeon).", "Its runs, timed or not, include those on the perfect crystal, and the semilocal search for the defect's structures."]}}